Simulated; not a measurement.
{"formula": "Na3CuTi2S6", "space_group": "C2/m", "property": "band gap", "method": {"name": "HSE06, without phonons or spin–orbit coupling, but for the values that name the coupling", "program": "dft", "known_error": "In our tests on nine compounds of Cu with an early transition metal, HSE06 was usually too wide, by 0.3 eV on average, and in two such oxides of Ag it was within 0.25."}, "notes": ["Coordinates of k are in the reciprocal axes of the conventional cell."], "values": {"band_gap_eV": 1.15, "gap_type": "direct", "valence_top_at": "zone-boundary point k = (0, 1, 0)", "conduction_bottom_at": "zone-boundary point k = (0, 1, 0)", "least_direct_gap_eV": 1.15, "band_gap_with_spin_orbit_eV": 1.15}, "structure": {"cell": {"a": 6.251, "b": 10.856, "c": 6.805, "beta": 107.82}, "sites": [["Na", "2a", 0, 0, 0], ["Na", "4g", 0, 0.3384, 0], ["Cu", "2d", 0, 0.5, 0.5], ["Ti", "4h", 0, 0.168, 0.5], ["S", "4i", 0.2247, 0, 0.7063], ["S", "8j", 0.2424, 0.3271, 0.7086]], "relaxed_in": "r²SCAN", "starting_structure": "a calculated one from the Alexandria database"}, "ground_state": {"method": "r²SCAN", "program": "dft", "energy_above_hull_meV_per_atom": 57, "band_gap_eV": 0.49, "magnetic_order": "none"}, "notes_on_the_results": {"notes": ["Spin–orbit coupling doesn't change the gap in r²SCAN on this structure, and so is taken not to change HSE06's."]}, "run_times": {"this_property": ["HSE06 single point with band energies (12 atoms, 80 k-points, bands at 7 k-points): 53 s on 16 vCPUs (Intel Xeon).", "r²SCAN+SOC single point with band energies (12 atoms, 80 k-points, with a search for the band edges over many further k-points): 46 s on 16 vCPUs (Intel Xeon).", "Together these used 26 vCPU-minutes.", "Of these, the runs added for a study of the band edges with spin–orbit coupling (methods run: r²SCAN+SOC) used 12 vCPU-minutes.", "A calculation may also rest on runs that weren't added for it."]}}